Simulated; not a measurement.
{"formula": "LuFe4Al8", "space_group": "I4/mmm", "property": "orbital make-up of the electronic states", "method": {"name": "r²SCAN, with Löwdin's projections of the states", "program": "our DFT code", "known_error": "In our tests on 61 crystals, our DFT code and VASP agreed within 0.05 eV on a centre and 1 point on a share nine times in ten, but another choice of orbitals often changes a share by 10 to 60% of itself, and typically moves a centre by 0.1 eV, or by 0.3 for an early metal's d and 0.7 for a metal's p."}, "notes": ["Our DFT code projects the states on free atoms' orbitals, made orthogonal by Löwdin's method, and our own script averages over energy, so counts and shares are approximate.", "A shell's centre is the mean energy of the middle 80% of its filled states, over all its element's atoms, and its marks are the means around their 10% and 90% points. Its count includes its share of the bonds, so a formally empty shell has one too.", "Energies are from the Fermi level, and states are counted down to −12 eV, or −17 for Lu 5d and Al 3p. A shell may have gaps between its marks, so its centre is a mean and needn't be a level. Weight in a distant band can pull a mark far out, and the centre too.", "Densities of states are of both spins, and are converged to about 5%, except beside narrow peaks and in dips. Those at the Fermi level are averaged over about 0.1 eV, so beside a steep edge they take in its tail.", "The rest of the states lies in shells that aren't named, such as most elements' outer s, or in no orbital, as between the atoms. Most metals' empty p shells aren't projected on, so their neighbours' counts and shares take in part of that weight.", "The d shell of Lu is wide enough to take in part of the neighbours' states, so its weight in the filled states and at the Fermi level can be too high.", "r²SCAN puts Lu's filled 4f levels too high, so their centre is too shallow.", "These states are calculated without spin–orbit coupling, which would split Lu 4f.", "The remaining notes are on the crystal's structure and ground state.", "r²SCAN can give a metal moments that are too large, or that the real one lacks, and can choose the wrong order."], "structure": {"cell": {"a": 8.656, "c": 4.982}, "sites": [["Lu", "2a", 0, 0, 0], ["Fe", "8f", 0.25, 0.25, 0.25], ["Al", "8i", 0.3401, 0, 0], ["Al", "8j", 0.2797, 0.5, 0]], "relaxed_in": "r²SCAN", "starting_structure": "a measured one from the Crystallography Open Database"}, "values": {"filled_shells": {"Lu 5d": {"electrons_per_atom": 2.5, "centre_eV": -2.68, "lower_mark_eV": -6.6, "upper_mark_eV": -0.5}, "Lu 4f": {"electrons_per_atom": 14.0, "centre_eV": -4.71, "lower_mark_eV": -4.8, "upper_mark_eV": -4.6}, "Fe 3d": {"electrons_per_atom": 6.9, "centre_eV": -2.29, "lower_mark_eV": -4.2, "upper_mark_eV": -0.7}, "Al 3p": {"electrons_per_atom": 2.3, "centre_eV": -3.9, "lower_mark_eV": -8.0, "upper_mark_eV": -1.0}}, "states_at_the_fermi_level_per_eV_per_atom": 0.45, "mean_states_per_eV_per_atom_in_ranges_from_the_fermi_level": {"−1.5 to 0 eV": 0.6, "−0.3 to 0 eV": 0.48, "0 to 0.3 eV": 0.48, "0 to 1.5 eV": 0.44}, "shares_at_the_fermi_level_percent": {"Fe 3d": 57, "Al 3p": 24, "Lu 5d": 8, "the rest": 10}, "states_at_the_fermi_level_per_eV_per_atom_of_its_element": {"Lu 5d": 0.49, "Lu 4f": 0.003, "Fe 3d": 0.83, "Al 3p": 0.18}}, "ground_state": {"method": "r²SCAN", "program": "our DFT code", "energy_above_hull_meV_per_atom": 0, "magnetic_order": "ferromagnetic"}, "notes_on_the_results": {"notes": ["Within 1.5 eV of the Fermi level the density of states, per eV and atom and averaged over about 0.1 eV, is highest (0.82) at −1.40 eV. Within 1.5 eV of the Fermi level it is lowest (0.33) at +0.55 eV."]}, "run_times": {"this_property": ["Our DFT code, r²SCAN single point with density of states (13 atoms, 8×8×8 k-mesh, 15×15×15 k-mesh for the density of states, spin-polarised): 50 s on 16 vCPUs (AMD EPYC)."]}}